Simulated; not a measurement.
{"material": "amorphous Al₀.₇Ta₀.₃O₁.₈ on monolayer MoTe₂", "family": "amorphous insulators on monolayer channels", "design": {"channel": "MoTe2", "host": "Al", "guest": "Ta", "share": 0.3, "nitrogen": 0}, "what": "one periodic stack of amorphous Al₀.₇Ta₀.₃O₁.₈ and monolayer MoTe₂, with two interfaces", "formula": "Al38Mo12Ta16H8O101Te24", "method": "A stack is periodic, with one perfect trigonal prismatic sheet of 12 formula units between the two faces of a film of the insulator. The film was melted and quenched alone by the learned potential PET-MAD, with every mass set to 25 u, and four hydrogens on each face, which extra anions balance (two H₂O in an oxide). Restraints kept it within 21 Å, the anions apart, and each hydrogen on an anion near its face. That potential, with D3's dispersion, laid the sheet on the film and set the stack's height. Then r²SCAN+rVV10 relaxed its atoms for up to about eight steps at Γ, and r²SCAN at one other k-point lined up the sheet and the film's middle by the potentials at their atoms. The insulator's edges are medians over 6 cells of the glass alone, which PET-MAD quenched and r²SCAN relaxed. They are from PBE0 with 1/ε∞ of exact exchange, in one snapshot of PET-MAD's zero-point and 300 K vibrations. The sheet is cut from the 2H crystal, as r²SCAN+rVV10 relaxes that. Its edges are the free sheet's in HSE06, each moved as spin–orbit coupling moves r²SCAN's. The code is our DFT code, but for the crystal, the spin–orbit shifts and the glass's ε∞, which are VASP's.", "check_against_measurements": {"summary": "This method failed its check, against 20 barriers for holes by photoemission on MoS₂ and WS₂ of one or more layers. A change of insulator was 1.31 eV off (root mean square), where 0.5 was allowed and predicting no change gives 1.28. The values were 1.0 eV off, and the worst, one each of TiO₂ and ZnO, 2.5 eV. Three changes of channel on silica were 0.95 eV off, against 0.57. Six conduction edges by internal photoemission were from 0.4 eV too low to 1.4 eV too high. These figures are from before hydrogen was tethered to the anions in the melt. The channel's gap, which the barrier for electrons subtracts, is unchecked, as are the density, the permittivity and the bonds.", "properties": {}}, "caveats": ["The barriers rest on the dipoles of the film's faces, which the potential and the assumed amount of hydrogen set, and the standard errors leave that out. The potential feels no long-range field, and nothing keeps a film unpolarised. So a stack's barriers are for the film's middle, between faces whose own can differ by 2 eV. An insulator that is grown on a sheet may meet it quite differently, and its screening of the sheet's gap isn't included.", "A stack has a gap if r²SCAN gives it over 0.3 eV at its one k-point. The others are averaged in, and the mean is unsound if they are the majority.", "By our own rule, a cell is partly crystallised if its cations' strongest Bragg peak is over half a perfect crystal's. Glassy ones have 0.15 to 0.4 of it, and some lie between.", "The hybrid's gaps of these glasses can miss those of real films by about 2 eV either way. Silica's is 9.9 eV against a measured 8.9 (Afanas'ev and Stesmans, 2000).", "The quick quench leaves defects in some films, such as molecules of water, or silicon with under four anions."], "this_stack": {"electron_barrier_ev": 1.012, "hole_barrier_ev": 4.258, "r2scan_gap_at_one_k_point_ev": 1.506}, "mean_of_all_stacks": {"electron_barrier_ev": 1.264, "hole_barrier_ev": 4.007, "percent_with_a_gap": 100.0}, "partly_crystallised": false, "strongest_bragg_peak_of_the_cations": 0.175, "closest_pair_across_without_hydrogen": {"atoms": "Te–O", "angstrom": 3.01}, "hydrogens_on_no_anion": 0, "oxygens_with_two_or_more_hydrogens": 0, "quench_ps": 14.4, "structure_from_learned_potential": {"lattice_angstrom": [[12.271, 0.0, 0.0], [-6.135, 10.627, 0.0], [0.0, 0.0, 25.366]], "sites_fractional": [["Mo", 0.1843, 0.6678, 0.0661], ["Te", 0.8499, 0.3335, 0.9971], ["Te", 0.8503, 0.3324, 0.1388], ["Mo", 0.3496, 0.0001, 0.0673], ["Te", 0.0163, 0.667, 0.996], ["Te", 0.0196, 0.672, 0.1368], ["Mo", 0.1829, 0.167, 0.0677], ["Te", 0.8486, 0.8333, 0.9962], ["Te", 0.8516, 0.8355, 0.1388], ["Mo", 0.3491, 0.4999, 0.0674], ["Te", 0.017, 0.1669, 0.9965], ["Te", 0.016, 0.1673, 0.1385], ["Mo", 0.5172, 0.8349, 0.0673], ["Te", 0.1836, 0.4996, 0.9957], ["Te", 0.1828, 0.5014, 0.1376], ["Mo", 0.5169, 0.3332, 0.0688], ["Te", 0.1843, 0.0024, 0.9956], ["Te", 0.1828, 0.0002, 0.1381], ["Mo", 0.6853, 0.6679, 0.0686], ["Te", 0.3502, 0.3329, 0.9973], ["Te", 0.3493, 0.3342, 0.1387], ["Mo", 0.8502, 0.0007, 0.0673], ["Te", 0.5185, 0.667, 0.9983], ["Te", 0.516, 0.667, 0.1377], ["Mo", 0.6831, 0.1666, 0.068], ["Te", 0.3509, 0.8344, 0.9954], ["Te", 0.3502, 0.8332, 0.1376], ["Mo", 0.8527, 0.5007, 0.0687], ["Te", 0.5165, 0.167, 0.9974], ["Te", 0.516, 0.1655, 0.139], ["Mo", 0.0172, 0.8363, 0.0663], ["Te", 0.6868, 0.4998, 0.9994], ["Te", 0.685, 0.5007, 0.1394], ["Mo", 0.0167, 0.3335, 0.0673], ["Te", 0.6837, 0.0011, 0.9963], ["Te", 0.6836, 0.9999, 0.1386], ["O", 0.9047, 0.2334, 0.2681], ["O", 0.6961, 0.1868, 0.5741], ["Al", 0.6191, 0.2733, 0.5194], ["O", 0.9633, 0.4292, 0.4387], ["Al", 0.3786, 0.2461, 0.4618], ["Al", 0.4091, 0.6229, 0.2933], ["O", 0.9357, 0.8863, 0.3204], ["Al", 0.1475, 0.2204, 0.3929], ["O", 0.8321, 0.4813, 0.6515], ["O", 0.8429, 0.1453, 0.8192], ["Ta", 0.9023, 0.0406, 0.6238], ["O", 0.9832, 0.1333, 0.3547], ["Al", 0.3493, 0.0324, 0.5355], ["Ta", 0.9534, 0.2714, 0.3349], ["O", 0.5218, 0.3462, 0.4985], ["Al", 0.318, 0.3033, 0.6892], ["O", 0.3795, 0.1337, 0.4177], ["Al", 0.3156, 0.5594, 0.8464], ["O", 0.7639, 0.9707, 0.2836], ["O", 0.7584, 0.4985, 0.8335], ["O", 0.1031, 0.6862, 0.5483], ["Al", 0.5071, 0.579, 0.6367], ["O", 0.6792, 0.1082, 0.453], ["O", 0.1226, 0.3546, 0.3859], ["Al", 0.8737, 0.7507, 0.4812], ["O", 0.9297, 0.7312, 0.6095], ["Ta", 0.5384, 0.9791, 0.4814], ["O", 0.133, 0.625, 0.4626], ["O", 0.2071, 0.146, 0.3492], ["Al", 0.7277, 0.1349, 0.7057], ["Al", 0.2571, 0.8058, 0.7074], ["O", 0.2568, 0.3958, 0.8471], ["O", 0.9467, 0.4305, 0.5586], ["O", 0.5303, 0.6746, 0.5761], ["Ta", 0.2037, 0.5014, 0.6636], ["O", 0.4045, 0.4982, 0.3357], ["Ta", 0.5995, 0.5676, 0.7403], ["O", 0.526, 0.9421, 0.2543], ["Al", 0.0856, 0.7841, 0.5938], ["Al", 0.8532, 0.2653, 0.5581], ["O", 0.436, 0.1191, 0.7749], ["O", 0.2077, 0.638, 0.7081], ["Ta", 0.1405, 0.601, 0.791], ["O", 0.0284, 0.4582, 0.3347], ["O", 0.0461, 0.2018, 0.7714], ["Ta", 0.2092, 0.2361, 0.8228], ["O", 0.3256, 0.2025, 0.8524], ["O", 0.727, 0.5288, 0.7275], ["Al", 0.7153, 0.8151, 0.7938], ["Al", 0.9714, 0.7966, 0.3599], ["O", 0.2414, 0.5384, 0.5944], ["O", 0.3213, 0.3276, 0.4208], ["O", 0.7304, 0.6784, 0.7964], ["O", 0.817, 0.2378, 0.3753], ["O", 0.4651, 0.8691, 0.4256], ["O", 0.9848, 0.9901, 0.671], ["O", 0.0617, 0.1045, 0.8565], ["O", 0.4636, 0.6344, 0.8759], ["O", 0.2859, 0.2383, 0.7542], ["O", 0.5738, 0.2986, 0.5863], ["O", 0.3247, 0.6204, 0.7824], ["Al", 0.8662, 0.971, 0.3386], ["Al", 0.9515, 0.2729, 0.7742], ["O", 0.6031, 0.9031, 0.5237], ["Al", 0.9406, 0.0729, 0.8122], ["O", 0.2512, 0.5667, 0.276], ["O", 0.2151, 0.3572, 0.6752], ["O", 0.6782, 0.5462, 0.5917], ["O", 0.8712, 0.61, 0.4984], ["O", 0.1397, 0.9824, 0.758], ["O", 0.0854, 0.1557, 0.4583], ["Ta", 0.5888, 0.412, 0.8509], ["Al", 0.6617, 0.8049, 0.5439], ["O", 0.3125, 0.5817, 0.4097], ["O", 0.7999, 0.0666, 0.6704], ["O", 0.4695, 0.4459, 0.6908], ["O", 0.748, 0.9003, 0.3851], ["Al", 0.3902, 0.8874, 0.2901], ["O", 0.9913, 0.6831, 0.3194], ["O", 0.5496, 0.4959, 0.9016], ["O", 0.0307, 0.43, 0.6631], ["O", 0.5742, 0.7202, 0.7549], ["O", 0.7672, 0.3477, 0.4883], ["Al", 0.41, 0.1104, 0.845], ["O", 0.5435, 0.034, 0.8578], ["Al", 0.2989, 0.0994, 0.7369], ["O", 0.5486, 0.7066, 0.2593], ["Al", 0.448, 0.7372, 0.3957], ["O", 0.0052, 0.5309, 0.2383], ["O", 0.2737, 0.9641, 0.8534], ["O", 0.1828, 0.8219, 0.6494], ["O", 0.6785, 0.8969, 0.8386], ["Ta", 0.0536, 0.2242, 0.5176], ["Al", 0.7112, 0.7656, 0.4179], ["O", 0.5925, 0.1317, 0.6792], ["Al", 0.2783, 0.0016, 0.6397], ["O", 0.7316, 0.7637, 0.4901], ["Ta", 0.9633, 0.5299, 0.5014], ["O", 0.5461, 0.6674, 0.404], ["O", 0.1949, 0.3786, 0.5206], ["Al", 0.4047, 0.5, 0.4127], ["Al", 0.5978, 0.861, 0.2764], ["Al", 0.8144, 0.2617, 0.4439], ["O", 0.1832, 0.9534, 0.5772], ["O", 0.2977, 0.1519, 0.6676], ["O", 0.4052, 0.619, 0.6749], ["O", 0.1853, 0.6711, 0.3625], ["O", 0.845, 0.2842, 0.728], ["Al", 0.9139, 0.4404, 0.6968], ["O", 0.9075, 0.7448, 0.7176], ["Al", 0.4848, 0.0254, 0.7329], ["O", 0.4139, 0.0497, 0.6005], ["O", 0.6336, 0.0495, 0.76], ["O", 0.8467, 0.7383, 0.4108], ["Al", 0.1183, 0.0143, 0.5286], ["O", 0.1999, 0.6009, 0.8601], ["O", 0.0097, 0.8774, 0.5013], ["Ta", 0.1308, 0.5203, 0.4006], ["O", 0.5031, 0.116, 0.5054], ["O", 0.9435, 0.2029, 0.5875], ["Al", 0.2418, 0.7322, 0.5096], ["O", 0.5105, 0.4353, 0.7923], ["O", 0.5491, 0.2517, 0.8696], ["O", 0.338, 0.8948, 0.5081], ["O", 0.4433, 0.7733, 0.328], ["O", 0.9859, 0.7931, 0.8175], ["Al", 0.571, 0.1663, 0.6147], ["O", 0.7881, 0.9015, 0.5873], ["O", 0.1886, 0.7818, 0.7726], ["O", 0.4228, 0.4442, 0.5894], ["O", 0.3313, 0.9832, 0.7036], ["Ta", 0.3641, 0.5457, 0.5394], ["Ta", 0.8797, 0.6372, 0.7853], ["Al", 0.4305, 0.7128, 0.732], ["Ta", 0.7951, 0.6111, 0.6483], ["Al", 0.6729, 0.0331, 0.8249], ["O", 0.2788, 0.1231, 0.5094], ["O", 0.053, 0.0939, 0.5631], ["O", 0.0002, 0.5991, 0.8353], ["O", 0.3465, 0.6755, 0.5115], ["Ta", 0.1356, 0.6242, 0.289], ["O", 0.873, 0.9332, 0.7736], ["Al", 0.1528, 0.8847, 0.8098], ["O", 0.1241, 0.89, 0.3889], ["O", 0.4378, 0.5166, 0.4825], ["O", 0.4236, 0.8529, 0.7222], ["O", 0.0632, 0.4285, 0.7802], ["O", 0.6591, 0.6582, 0.6711], ["O", 0.3577, 0.9957, 0.3204], ["Ta", 0.2649, 0.0366, 0.3664], ["O", 0.2426, 0.7827, 0.2618], ["Al", 0.5422, 0.4164, 0.5644], ["Al", 0.9799, 0.9093, 0.7303], ["O", 0.9074, 0.2314, 0.4942], ["O", 0.9616, 0.5602, 0.7455], ["H", 0.3572, 0.4144, 0.3215], ["H", 0.9498, 0.4411, 0.2427], ["H", 0.9281, 0.6527, 0.2922], ["H", 0.7928, 0.0548, 0.2686], ["H", 0.5013, 0.967, 0.883], ["H", 0.5189, 0.5583, 0.8919], ["H", 0.0168, 0.6213, 0.8721], ["H", 0.5222, 0.7231, 0.8705]]}, "structure_after_r2scan": {"lattice_angstrom": [[12.271, 0.0, 0.0], [-6.135, 10.627, 0.0], [0.0, 0.0, 25.366]], "sites_fractional": [["Mo", 0.2045, 0.648, 0.064], ["Te", 0.8655, 0.3118, 0.9947], ["Te", 0.8683, 0.3155, 0.1378], ["Mo", 0.3624, 0.9765, 0.0663], ["Te", 0.0338, 0.6487, 0.9948], ["Te", 0.0366, 0.6537, 0.1324], ["Mo", 0.2031, 0.1473, 0.0663], ["Te", 0.8652, 0.8154, 0.993], ["Te", 0.8684, 0.8142, 0.1374], ["Mo", 0.3625, 0.4761, 0.0657], ["Te", 0.0328, 0.1466, 0.9966], ["Te", 0.0333, 0.1475, 0.1361], ["Mo", 0.5329, 0.8187, 0.0672], ["Te", 0.2001, 0.4789, 0.9934], ["Te", 0.1996, 0.4816, 0.1368], ["Mo", 0.5334, 0.3165, 0.0665], ["Te", 0.2023, 0.9842, 0.9933], ["Te", 0.1986, 0.9801, 0.1375], ["Mo", 0.7064, 0.6478, 0.0658], ["Te", 0.3662, 0.3125, 0.9947], ["Te", 0.3665, 0.3142, 0.1379], ["Mo", 0.8629, 0.977, 0.0665], ["Te", 0.5352, 0.6502, 0.9991], ["Te", 0.5337, 0.6453, 0.1349], ["Mo", 0.7027, 0.1471, 0.0677], ["Te", 0.369, 0.8159, 0.9937], ["Te", 0.3639, 0.8116, 0.1376], ["Mo", 0.8662, 0.4779, 0.0657], ["Te", 0.5334, 0.1462, 0.9976], ["Te", 0.5314, 0.1463, 0.1368], ["Mo", 0.0339, 0.8213, 0.0638], ["Te", 0.7026, 0.4788, 0.9953], ["Te", 0.7027, 0.481, 0.1376], ["Mo", 0.033, 0.3165, 0.0659], ["Te", 0.6995, 0.9818, 0.9955], ["Te", 0.6993, 0.9786, 0.1392], ["O", 0.9009, 0.232, 0.2694], ["O", 0.6918, 0.1931, 0.5739], ["Al", 0.6152, 0.277, 0.5205], ["O", 0.9565, 0.4355, 0.4383], ["Al", 0.3742, 0.2501, 0.4622], ["Al", 0.4081, 0.639, 0.2931], ["O", 0.9362, 0.891, 0.3214], ["Al", 0.1441, 0.2228, 0.3933], ["O", 0.8261, 0.4848, 0.6523], ["O", 0.8389, 0.1508, 0.8183], ["Ta", 0.8988, 0.0446, 0.6242], ["O", 0.9829, 0.1372, 0.3555], ["Al", 0.344, 0.0365, 0.5358], ["Ta", 0.9501, 0.2737, 0.3357], ["O", 0.5174, 0.3497, 0.4992], ["Al", 0.3136, 0.3066, 0.6887], ["O", 0.3723, 0.1333, 0.4203], ["Al", 0.3119, 0.5624, 0.8471], ["O", 0.7766, 0.9849, 0.28], ["O", 0.7561, 0.5032, 0.8329], ["O", 0.0978, 0.6914, 0.5483], ["Al", 0.5037, 0.582, 0.6375], ["O", 0.6755, 0.1134, 0.4547], ["O", 0.1184, 0.3566, 0.3869], ["Al", 0.8678, 0.7552, 0.4815], ["O", 0.9241, 0.7348, 0.6099], ["Ta", 0.5344, 0.9838, 0.4828], ["O", 0.1302, 0.6248, 0.4646], ["O", 0.2039, 0.1463, 0.3511], ["Al", 0.7229, 0.1382, 0.7061], ["Al", 0.2518, 0.8093, 0.7073], ["O", 0.2525, 0.399, 0.8461], ["O", 0.9437, 0.4352, 0.5586], ["O", 0.527, 0.6787, 0.5771], ["Ta", 0.1995, 0.5058, 0.6634], ["O", 0.4053, 0.5118, 0.3357], ["Ta", 0.5942, 0.5719, 0.7418], ["O", 0.5253, 0.9512, 0.257], ["Al", 0.0798, 0.7887, 0.5937], ["Al", 0.8494, 0.2704, 0.5577], ["O", 0.4339, 0.1244, 0.7742], ["O", 0.2035, 0.6423, 0.7081], ["Ta", 0.1376, 0.6054, 0.7915], ["O", 0.0254, 0.4584, 0.335], ["O", 0.0411, 0.2056, 0.7706], ["Ta", 0.2055, 0.2392, 0.8226], ["O", 0.3226, 0.2057, 0.8509], ["O", 0.7221, 0.5332, 0.7281], ["Al", 0.7116, 0.8195, 0.7942], ["Al", 0.9668, 0.7984, 0.3612], ["O", 0.2368, 0.545, 0.5944], ["O", 0.3192, 0.3331, 0.421], ["O", 0.7269, 0.6833, 0.7964], ["O", 0.8133, 0.24, 0.3761], ["O", 0.4619, 0.8748, 0.4271], ["O", 0.9816, 0.9942, 0.6712], ["O", 0.0584, 0.1059, 0.8547], ["O", 0.4616, 0.6372, 0.8744], ["O", 0.2806, 0.2416, 0.7534], ["O", 0.5674, 0.3013, 0.5872], ["O", 0.3197, 0.623, 0.7826], ["Al", 0.8661, 0.9758, 0.3378], ["Al", 0.9475, 0.2773, 0.7736], ["O", 0.5986, 0.9079, 0.5254], ["Al", 0.9358, 0.077, 0.8118], ["O", 0.2474, 0.5705, 0.2754], ["O", 0.2116, 0.3613, 0.6737], ["O", 0.6713, 0.549, 0.5931], ["O", 0.8666, 0.6148, 0.498], ["O", 0.1355, 0.9858, 0.7575], ["O", 0.0824, 0.1588, 0.4594], ["Ta", 0.5867, 0.4164, 0.8528], ["Al", 0.6575, 0.8094, 0.5448], ["O", 0.307, 0.5845, 0.4117], ["O", 0.7966, 0.0708, 0.6711], ["O", 0.4651, 0.4491, 0.6913], ["O", 0.7505, 0.9095, 0.3854], ["Al", 0.3898, 0.8872, 0.2938], ["O", 0.9836, 0.683, 0.3218], ["O", 0.5495, 0.5016, 0.903], ["O", 0.0262, 0.4345, 0.6626], ["O", 0.57, 0.725, 0.7554], ["O", 0.7627, 0.3515, 0.4891], ["Al", 0.4095, 0.114, 0.8448], ["O", 0.5382, 0.0381, 0.8565], ["Al", 0.2952, 0.1036, 0.7372], ["O", 0.5476, 0.7246, 0.259], ["Al", 0.4402, 0.7413, 0.3967], ["O", 0.001, 0.533, 0.2391], ["O", 0.2716, 0.9685, 0.8517], ["O", 0.178, 0.8253, 0.649], ["O", 0.678, 0.9038, 0.8385], ["Ta", 0.05, 0.2289, 0.5183], ["Al", 0.7074, 0.7735, 0.418], ["O", 0.5872, 0.1329, 0.679], ["Al", 0.2728, 0.0048, 0.64], ["O", 0.7266, 0.7697, 0.4906], ["Ta", 0.9589, 0.5345, 0.5016], ["O", 0.5421, 0.6762, 0.4052], ["O", 0.192, 0.3836, 0.5215], ["Al", 0.4015, 0.5063, 0.4124], ["Al", 0.6178, 0.8852, 0.2596], ["Al", 0.8107, 0.2669, 0.4441], ["O", 0.1777, 0.9577, 0.5774], ["O", 0.2938, 0.1553, 0.6675], ["O", 0.4007, 0.6221, 0.6753], ["O", 0.1751, 0.6707, 0.3636], ["O", 0.8401, 0.2884, 0.7276], ["Al", 0.9096, 0.4445, 0.6969], ["O", 0.9023, 0.7481, 0.7167], ["Al", 0.4801, 0.0282, 0.7332], ["O", 0.4084, 0.0525, 0.6009], ["O", 0.6287, 0.0528, 0.7601], ["O", 0.8403, 0.742, 0.4115], ["Al", 0.1135, 0.0198, 0.5289], ["O", 0.195, 0.6025, 0.8601], ["O", 0.003, 0.8825, 0.5025], ["Ta", 0.1262, 0.5231, 0.4011], ["O", 0.4984, 0.1204, 0.5066], ["O", 0.9377, 0.2062, 0.5872], ["Al", 0.2376, 0.7354, 0.5108], ["O", 0.509, 0.4397, 0.7935], ["O", 0.5454, 0.2557, 0.8704], ["O", 0.3327, 0.8984, 0.5088], ["O", 0.418, 0.7693, 0.3312], ["O", 0.9811, 0.7975, 0.8164], ["Al", 0.5655, 0.169, 0.6149], ["O", 0.7836, 0.9049, 0.5883], ["O", 0.1821, 0.7845, 0.7721], ["O", 0.4178, 0.4485, 0.5898], ["O", 0.3264, 0.9863, 0.7038], ["Ta", 0.3613, 0.5505, 0.5398], ["Ta", 0.8753, 0.6398, 0.7858], ["Al", 0.4256, 0.7161, 0.7324], ["Ta", 0.7906, 0.6156, 0.6496], ["Al", 0.6693, 0.038, 0.8252], ["O", 0.2746, 0.1289, 0.5109], ["O", 0.0496, 0.0993, 0.5644], ["O", 0.998, 0.6049, 0.8356], ["O", 0.345, 0.6821, 0.513], ["Ta", 0.1327, 0.6278, 0.2883], ["O", 0.8685, 0.9369, 0.7729], ["Al", 0.148, 0.8882, 0.8099], ["O", 0.1186, 0.8894, 0.3917], ["O", 0.4342, 0.5221, 0.4826], ["O", 0.4182, 0.8558, 0.7224], ["O", 0.0579, 0.4334, 0.7788], ["O", 0.6545, 0.6622, 0.6723], ["O", 0.3551, 0.9955, 0.3243], ["Ta", 0.2597, 0.0354, 0.3685], ["O", 0.24, 0.7878, 0.2639], ["Al", 0.5369, 0.4196, 0.5651], ["Al", 0.9755, 0.9123, 0.7305], ["O", 0.9049, 0.2374, 0.4941], ["O", 0.9567, 0.5646, 0.7452], ["H", 0.3661, 0.4306, 0.3187], ["H", 0.9447, 0.4429, 0.2408], ["H", 0.9175, 0.6461, 0.2957], ["H", 0.8146, 0.0745, 0.2679], ["H", 0.5075, 0.9864, 0.8877], ["H", 0.518, 0.563, 0.8928], ["H", 0.0095, 0.6199, 0.8732], ["H", 0.5163, 0.7274, 0.8756]]}, "definitions": "The barrier for holes is the channel's valence edge less the insulator's, and that for electrons is the insulator's conduction edge less the channel's. By our own rule, the glass's valence edge passes over one filled level for every 20 anions, which in oxides usually puts it 0.2 to 0.7 eV under the highest, and with nitrogen can put it further. Its conduction edge passes over up to as many empty levels that are spread over fewer than ten atoms.", "run_times": ["r²SCAN and HSE06 on the channel in our DFT code, 2 runs (3 to 12 atoms): 17 to 235 s each on 16 vCPUs (AMD EPYC, Intel Xeon).", "melt, quench and vibrations of the glass with PET-MAD, 6 runs (112 atoms): 2,034 to 2,178 s each on 4 vCPUs (AMD EPYC).", "r²SCAN relaxation of the glass in our DFT code, 6 runs (112 atoms): 104 to 454 s each on 16 vCPUs (AMD EPYC, Intel Xeon).", "levels of the glass in our DFT code, once with HSE06 and twice with dielectric-dependent PBE0, 6 runs (112 atoms): 170 to 621 s each on 16 vCPUs (AMD EPYC, Intel Xeon).", "melt and quench of the film with PET-MAD, 16 runs (163 atoms): 2,739 to 3,248 s each on 4 vCPUs (AMD EPYC).", "relaxation of the sheet on the film with PET-MAD and D3, 16 runs (199 atoms): 315 to 907 s each on 4 vCPUs (AMD EPYC, Intel Xeon).", "r²SCAN+rVV10 relaxation of the stack in our DFT code, 16 runs (199 atoms): 102 to 354 s each on 16 vCPUs (AMD EPYC, Intel Xeon)."]}